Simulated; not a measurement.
{"formula": "K3PbPu3Se8", "space_group": "R-3m", "property": "plasma frequency and Fermi velocity", "method": {"name": "r²SCAN+rVV10", "program": "The DFT code and BoltzTraP2 26.3.1", "known_error": "In our tests on 28 metals, its plasma frequencies missed the measured ones by 13% in the median and were mostly too high, most of all in the magnets Fe and FeSn, at 1.7 and 2.6 times the measured."}, "notes": ["BoltzTraP2 interpolated the bands from 366 irreducible k-points. The sums over the Fermi surface are at 300 K, without spin–orbit coupling, averaged over magnetic domains. The plasma frequency is Drude's, unscreened. All electrons are taken to have one mean free path λ, which isn't calculated. Correlations that make electrons heavier are left out.", "In reality an actinide's 5f bands are much changed by spin–orbit coupling and by correlation, which are left out, so these figures are only a rough guide wherever those bands reach the Fermi level.", "These are the figures of the magnetic order that is given, and can change much with that order.", "The remaining notes are on the crystal's structure and ground state.", "A partly filled 5f shell has several states in r²SCAN, and a calculation can end in one that is up to 0.1 eV per atom above the lowest, with another gap and another ranking of the magnetic orders.", "r²SCAN puts the filled 5f levels of plutonium too high and the empty ones too low, which can close a gap, and then makes its magnetic order unreliable.", "r²SCAN+rVV10 can give a metal moments that are too large, or that the real one lacks, and can choose the wrong order."], "caution": "Some of these results are doubtful; see the notes after them.", "structure": {"cell": {"a": 8.501, "c": 22.371}, "sites": [["K", "9d", 0.5, 0, 0.5], ["Pb", "3a", 0, 0, 0], ["Pu", "9e", 0.5, 0, 0], ["Se", "6c", 0, 0, 0.2641], ["Se", "18h", 0.1558, 0.8442, 0.5968]], "relaxed_in": "r²SCAN+rVV10", "starting_structure": "a calculated one from the Alexandria database"}, "values": {"plasma_frequency_eV": 0.34, "rms_fermi_velocity_1e5_m_per_s": 0.44, "resistivity_times_mean_free_path_1e-16_ohm_m2": 241, "lowest_plasma_frequency_eV": 0.03, "highest_plasma_frequency_eV": 0.41, "resistivity_times_mean_free_path_along_best_axis_1e-16_ohm_m2": 162, "resistivity_times_mean_free_path_along_worst_axis_1e-16_ohm_m2": null, "spin_polarisation_of_current_percent": 100}, "ground_state": {"method": "r²SCAN+rVV10", "program": "dft", "energy_above_hull_meV_per_atom": 36, "magnetic_order": "ferromagnetic", "kind_of_order_is_decided_in_this_method": false}, "notes_on_the_results": {"notes": ["The plasma frequency is 0.41 eV in the ab plane and 0.03 along c, with a root mean square of 0.34.", "The resistivity times λ is 162 × 10⁻¹⁶ Ω m² in the ab plane and 11000 along c, with a harmonic mean of 241. A product of over 999 isn't given as a value, since it is only rough, and the k-mesh's noise can make it far too low.", "The mean plasma frequency is 0.34 eV for the majority spin and 0.00 eV for the minority spin, which add in squares. In these sums the two spins have 0.69 and 0.00 states per eV and atom. With one relaxation time, the current's spin polarisation is 100%, in favour of the majority spin.", "A plasma frequency under 0.2 eV may be mostly the k-mesh's noise.", "The remaining notes are on the crystal's structure and ground state.", "The ground state's moments on plutonium are the spins alone, without the orbital moments that spin–orbit coupling brings. The real moments on plutonium, and their order, may be quite different, or they may vanish.", "The magnetic order is undecided, since an order that lay near or below parallel spins in rougher runs has no final run on this structure.", "Spin–orbit coupling takes the ground state's density of states at the Fermi level from 0.59 to 0.86 per eV per atom. So large a change may come from a sharp peak, and is then unreliable."]}, "run_times": {"this_property": ["r²SCAN+rVV10 single point with band energies, with its SCF unconverged, 5 runs (15 atoms, 192 k-points, spin-polarised): from 3.4 min (bands at 55 k-points) to 12 min (bands at 366 k-points) on 16 vCPUs, summing to 34 min.", "r²SCAN+rVV10 single point with band energies, 5 runs (15 atoms, 192 k-points, spin-polarised): from 19 min (bands at 150 k-points) to 34 min (bands at 366 k-points) on 32 vCPUs (Intel Xeon), summing to 2.0 h.", "BoltzTraP2, band interpolation and Boltzmann transport, 3 runs (15 atoms, 9 bands): from 4 s (55 irreducible k-points) to 4 s (366 irreducible k-points) on 4 vCPUs, summing to 12 s.", "Together these used 72 vCPU-hours."]}}